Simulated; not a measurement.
{"formula": "Ta2VMo", "space_group": "P4/mmm", "property": "Bader charges", "method": {"name": "r²SCAN, with Bader's analysis of the density", "program": "our DFT code", "known_error": "In our tests on over 100 crystals, our DFT code's and VASP's mean charges of an element differed by 0.01 e in the median, and by about 0.3 e at most, in perchlorates, where our DFT code's match a calculation with all the electrons."}, "notes": ["A Bader charge is not an oxidation state: in a salt it's usually smaller, and in an alloy it also counts how the atoms share the space.", "Our own script averages the atoms' charges, and gives any maximum of the density on a bond between two like atoms of a non-metal or metalloid to those atoms.", "Electrons between the atoms, as in an electride, count as an atom's unless the density has a maximum there.", "The values leave out spin–orbit coupling.", "The remaining notes are on the crystal's structure and ground state.", "r²SCAN can give a metal moments that are too large, or that the real one lacks, and can choose the wrong order."], "values": {"mean_charges_e": {"Ta": 0.2, "V": 0.27, "Mo": -0.66}, "mean_basin_volumes_Å3": {"Ta": 17.4, "V": 13.2, "Mo": 17.9}}, "structure": {"cell": {"a": 3.216, "c": 6.36}, "sites": [["Ta", "2g", 0, 0, 0.2521], ["V", "1c", 0.5, 0.5, 0], ["Mo", "1d", 0.5, 0.5, 0.5]], "relaxed_in": "r²SCAN", "starting_structure": "a calculated one from the Alexandria database"}, "ground_state": {"method": "r²SCAN", "program": "our DFT code", "energy_above_hull_meV_per_atom": 63, "magnetic_order": "antiferromagnetic"}, "run_times": {"this_property": ["Our DFT code, r²SCAN single point with Bader charges (8 atoms, 1,728 k-points, spin-polarised): 28 s on 16 vCPUs (AMD EPYC)."]}}